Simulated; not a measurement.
{"formula": "Rb5Cr2S6", "space_group": "C2/c", "property": "electric field gradients and quadrupole couplings", "method": {"name": "r²SCAN+rVV10", "program": "dft", "known_error": "In our tests on 74 crystals, none a known magnet or with a U, 83 quadrupole couplings lay typically 10% from the measured ones, but small ones can be far off, and in four salts with nearly degenerate d orbitals Fe's Mössbauer splittings were mostly 1.6 to 3 times too large."}, "notes": ["The gradients are for atoms at rest. Vzz is the tensor's principal value of largest size. A coupling is the size of eQVzz/h, for the isotope's tabulated quadrupole moment Q (Stone, IAEA, INDC(NDS)-0833, 2021). A site's number counts its element's sites in the structure's order.", "The gradients are those of the magnetic state, whose order, uneven filling of the orbitals or slight distortion can give a site a gradient or an asymmetry that the structure's symmetry forbids. Where it makes a site's atoms differ, the largest is given. An NQR line leaves out the hyperfine field of that order, which would split it.", "The remaining notes are on the crystal's structure and ground state.", "r²SCAN+rVV10 can choose the wrong magnetic order, or give one to a crystal that really has none."], "caution": "Some of these results are doubtful; see the notes after them.", "values": {"sites": {"Rb1": {"Vzz_1e21_V_per_m2": 3.98, "asymmetry": 0.82, "Vzz_axis": "at 64° to its shortest bond (to S)", "isotope": "87Rb", "quadrupole_coupling_size_MHz": 12.8, "highest_NQR_line_MHz": 7.11}, "Rb2": {"Vzz_1e21_V_per_m2": -3.13, "asymmetry": 0.77, "Vzz_axis": "towards a neighbouring S", "isotope": "87Rb", "quadrupole_coupling_size_MHz": 10.1, "highest_NQR_line_MHz": 5.53}, "Rb3": {"Vzz_1e21_V_per_m2": -6.42, "asymmetry": 0.89, "Vzz_axis": "at 79° to its shortest bond (to S)", "isotope": "87Rb", "quadrupole_coupling_size_MHz": 20.7, "highest_NQR_line_MHz": 11.7}, "Cr": {"Vzz_1e21_V_per_m2": -2.82, "asymmetry": 0.47, "isotope": "53Cr", "quadrupole_coupling_size_MHz": 10.2, "highest_NQR_line_MHz": 5.3}, "S1": {"Vzz_1e21_V_per_m2": 4.4, "asymmetry": 0.72, "isotope": "33S", "quadrupole_coupling_size_MHz": 7.39, "highest_NQR_line_MHz": 4.0}, "S2": {"Vzz_1e21_V_per_m2": 4.66, "asymmetry": 0.63, "isotope": "33S", "quadrupole_coupling_size_MHz": 7.82, "highest_NQR_line_MHz": 4.16}, "S3": {"Vzz_1e21_V_per_m2": -4.16, "asymmetry": 0.45, "isotope": "33S", "quadrupole_coupling_size_MHz": 6.99, "highest_NQR_line_MHz": 3.61}}}, "structure": {"cell": {"a": 12.637, "b": 7.878, "c": 17.184, "beta": 101.59}, "sites": [["Rb", "4e", 0, 0.1136, 0.25], ["Rb", "8f", 0.0573, 0.2409, 0.9978], ["Rb", "8f", 0.1608, 0.4234, 0.7201], ["Cr", "8f", 0.2284, 0.3576, 0.4283], ["S", "8f", 0.0671, 0.4422, 0.3724], ["S", "8f", 0.148, 0.0533, 0.6355], ["S", "8f", 0.2259, 0.0718, 0.4391]], "relaxed_in": "r²SCAN+rVV10", "starting_structure": "a calculated one from the Alexandria database"}, "ground_state": {"method": "r²SCAN+rVV10", "program": "dft", "energy_above_hull_meV_per_atom": 68, "magnetic_order": "ferromagnetic"}, "notes_on_the_results": {"notes": ["Where the asymmetry is near 1, Vzz's sign and axis say little.", "The remaining notes are on the crystal's structure and ground state.", "Calculated moments can open a gap as narrow as this crystal's in one that is really a metal, as r²SCAN's do in TaSe₂, though a real gap may also be wider."]}, "run_times": {"this_property": ["r²SCAN+rVV10 single point with electric field gradients (26 atoms, 72 k-points, spin-polarised): 62 s on 16 vCPUs (AMD EPYC)."]}}